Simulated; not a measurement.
{"formula": "Ba3In2O5Cl2", "space_group": "I4/mmm", "property": "dielectric response", "method": {"name": "r²SCAN perturbation theory, at 0 K", "program": "dft", "known_error": "In our tests against measurements, in r²SCAN, electronic permittivities of main-group and closed-shell compounds were typically 4% too high (65 crystals), and static ones from 20 to 40 were 16% off (20, mostly measured at room temperature)."}, "notes": ["The indices and the reflectance, at normal incidence, hold well below the gap and above the vibrations, and the polarisability is by Clausius and Mossotti's relation. A single permittivity is a mean over directions, and the single index and the reflectance follow from the mean electronic permittivity. The principal indices are listed lowest first, and the birefringence is their spread.", "Tensors have x along a and y in the plane of a and b, and a Born tensor is that of the atom at its site's listed position, with a row for each direction of the field. An element's sites are numbered in the structure's order.", "The listed frequencies are harmonic, at Γ and transverse, with each degenerate set given once. Stability away from Γ wasn't calculated.", "The remaining notes are on the crystal's structure and ground state.", "The gap of an oxide of Zn, Cd, In or tetravalent Sn in r²SCAN is often half the real one."], "structure": {"cell": {"a": 4.254, "c": 25.125}, "sites": [["Ba", "2a", 0, 0, 0], ["Ba", "4e", 0, 0, 0.1605], ["In", "4e", 0, 0, 0.4177], ["O", "2b", 0, 0, 0.5], ["O", "8g", 0, 0.5, 0.0933], ["Cl", "4e", 0, 0, 0.2952]], "relaxed_in": "r²SCAN", "starting_structure": "a measured one from the Crystallography Open Database"}, "values": {"static_permittivity": 24.2, "electronic_permittivity": 3.85, "ionic_permittivity": 20.4, "refractive_index": 1.96, "principal_refractive_indices": [1.927, 1.981, 1.981], "birefringence": 0.055, "reflectance_below_the_gap": 0.106, "electronic_polarisability_Å3_per_formula_unit": 26.5, "static_permittivity_tensor": [[28.3, 0, 0], [0, 28.3, 0], [0, 0, 16.0]], "electronic_permittivity_tensor": [[3.93, 0, 0], [0, 3.93, 0], [0, 0, 3.71]], "born_charges_e": [{"site": "Ba1", "mean": 2.64, "tensor": [[2.72, 0, 0], [0, 2.72, 0], [0, 0, 2.49]]}, {"site": "Ba2", "mean": 2.61, "tensor": [[2.6, 0, 0], [0, 2.6, 0], [0, 0, 2.64]]}, {"site": "In", "mean": 3.25, "tensor": [[3.5, 0, 0], [0, 3.5, 0], [0, 0, 2.75]]}, {"site": "O1", "mean": -2.24, "tensor": [[-1.99, 0, 0], [0, -1.99, 0], [0, 0, -2.75]]}, {"site": "O2", "mean": -2.34, "tensor": [[-2.97, 0, 0], [0, -2.22, 0], [0, 0, -1.81]]}, {"site": "Cl", "mean": -1.39, "tensor": [[-1.27, 0, 0], [0, -1.27, 0], [0, 0, -1.63]]}], "infrared_active_frequencies_cm-1": [48, 83, 107, 118, 150, 156, 158, 240, 307, 535, 707], "permittivity_that_each_adds": [10.0, 2.7, 1.67, 0.02, 1.39, 0.76, 0.11, 2.65, 0.56, 0.42, 0.07], "other_optical_frequencies_cm-1": [50, 95, 124, 167, 175, 185, 189, 198, 243, 389, 536], "highest_polar_longitudinal_frequency_cm-1": 729}, "ground_state": {"method": "r²SCAN", "program": "dft", "energy_above_hull_meV_per_atom": 0, "magnetic_order": "none"}, "notes_on_the_results": {"notes": ["Of the 20.4 that the ions add to the mean permittivity, 10.0 comes from the vibration at 48 cm⁻¹ (kinetic energy 88% Ba), 2.70 from that at 83 cm⁻¹ (62% Ba and 34% Cl) and 2.65 from that at 240 cm⁻¹ (86% O and 12% In). The polar vibrations' mean frequency, weighted by what each adds and taken over inverse squares, is 63 cm⁻¹.", "The lowest optical vibration's kinetic energy is 88% Ba, and the highest one's 95% O.", "The structure's symmetry forbids piezoelectricity."]}, "run_times": {"this_property": ["r²SCAN DFPT Γ-point phonons, permittivity and Born charges with their ground state (12 atoms, 100 k-points, further k-points of its own for the field's response): 94 s on 4 vCPUs (Intel Xeon 6975P-C)."]}}